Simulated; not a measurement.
{"formula": "Ti3.75Mn1.25Ge3", "space_group": "P6_3/mcm", "property": "random alloy", "of": {"alloy": "(Ti1-xMnx)5Ge3", "x": 0.25}, "method": {"name": "r²SCAN on a special quasirandom cell of 64 atoms, at 0 K and without the entropy of mixing", "program": "The DFT code, and icet 4.0 for the arrangement", "known_error": "We have no test on such alloys, and in our tests on eight alloys of two metals, the mixing energy missed the measured or fitted one by 17 meV per atom on average, and by 48 in Cu–Au."}, "notes": ["In our tests on metals, r²SCAN made strong magnets' moments 14% too large on average, and gave moments to many that have no magnetic order, which can also shift a mixing energy.", "Mn is spread evenly over 2 kinds of site, though real atoms may prefer one."], "structure": {"cell": {"a": 7.48, "c": 5.19}, "sites": [[{"Ti": 0.75, "Mn": 0.25}, "4d", "1/3", "2/3", 0], [{"Ti": 0.75, "Mn": 0.25}, "6g", 0.2474, 0, 0.25], ["Ge", "6g", 0.6093, 0, 0.25]], "relaxed_in": "r²SCAN", "starting_structure": "one between the relaxed Ti5Ge3 and Mn5Ge3, both begun in the structure of Ti5Ge3, which is a measured one from the Crystallography Open Database"}, "values": {"mixing_energy_meV_per_atom": 14.4, "interaction_parameter_eV_per_shared_site": 0.123, "formation_energy_eV_per_atom": -0.596, "net_spin_moment_μB_per_atom": 0.49, "mean_sizes_of_spin_moments_in_atomic_spheres_μB": {"Mn": 3.47, "Ti": 0.14}, "density_g_per_cm3": 6.15, "volume_Å3_per_atom": 15.72, "volume_above_vegards_law_percent": 1.4}, "ground_state": {"method": "r²SCAN", "program": "dft", "energy_above_hull_meV_per_atom": 71}, "notes_on_the_results": {"notes": ["Among measured and predicted phases the hull is of TiMnGe (P-62m), Ti5Ge4 (Pnma) and Ti5Ge3 (P6_3/mcm), and lies 57 meV per atom below the end members in this structure, from which the mixing energy is taken.", "The mixing energy takes the end members on the cell's own k-points, and would be 14.5 meV per atom with them on their usual meshes. In our tests on small cells of metals, the k-points left errors of up to 4 meV per atom in the mixing energy.", "The cell's spins were started in the ferromagnetic order that was found for Mn5Ge3. No other start was tried, so a lower state may exist, and a real alloy's spins may be disordered. The mixing energy is taken from each end member's own lowest state, which for Ti5Ge3 has no moments.", "Of its spins, 7 of the 7 on Ti ended against the net moment, and none had turned over.", "The structure is the supercell's average, in Ti5Ge3's symmetry, and the atoms lie up to 0.08 Å from its sites. A learned potential took the relaxation's first steps, and DFT finished it.", "The formation energy is relative to antiferromagnetic δ-Mn (lower in r²SCAN than its usual form), ω-Ti (lower in r²SCAN than its usual form) and diamond Ge."]}, "run_times": {"this_property": ["r²SCAN single point, 10 runs (16 atoms): from 8 s (175 k-points, light settings) to 38 s (175 k-points, spin-polarised, light settings) on 4 vCPUs (AMD EPYC), summing to 3.4 min.", "r²SCAN single point, 3 runs (spin-polarised, light settings): from 9 s (16 atoms, 175 k-points) to 50 s (32 atoms, 100 k-points) on 16 vCPUs (AMD EPYC), summing to 96 s.", "r²SCAN relaxation (16 atoms, 175 k-points, 5 steps): 8 s on 16 vCPUs (AMD EPYC).", "r²SCAN single point with band energies (16 atoms, 216 k-points, bands at 104 k-points): 13 s on 16 vCPUs (AMD EPYC).", "The learned potential PET-OMat, first guess at the structure, which DFT may not use (16 atoms): 9 s on 4 vCPUs (AMD EPYC).", "r²SCAN single point, 8 runs (16 atoms, spin-polarised): from 16 s (80 k-points) to 31 s (175 k-points, light settings) on 4 vCPUs (AMD EPYC), summing to 3.1 min.", "r²SCAN single point, 11 runs: from 9 s (16 atoms, 175 k-points, spin-polarised, light settings) to 11 min (64 atoms, 112 k-points, spin-polarised) on 16 vCPUs (AMD EPYC), summing to 17 min.", "r²SCAN relaxation, 5 runs (spin-polarised): from 19 s (16 atoms, 216 k-points, 6 steps) to 12 min (64 atoms, 48 k-points, 5 steps) on 16 vCPUs (AMD EPYC), summing to 15 min.", "r²SCAN single point with band energies (16 atoms, 480 k-points, bands at 104 k-points, spin-polarised): 31 s on 16 vCPUs (AMD EPYC).", "The learned potential PET-OMat, relaxations of the shaken end members, with the choice of their supercell (64 atoms): 28 s on 4 vCPUs (AMD EPYC).", "icet and the learned potential PET-OMat, search for a special quasirandom structure, and its relaxation to start DFT from (64 atoms): 37 s on 4 vCPUs (AMD EPYC).", "Together these used 9.6 vCPU-hours.", "Its runs, timed or not, include those on its pure end members."]}}